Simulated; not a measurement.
{"formula": "RbNaNpCl5", "space_group": "C2/c", "property": "refractive index and optical absorption", "method": {"name": "r²SCAN+rVV10 by independent particles, moved to HSE06's gap, without excitons, local fields, phonons or spin–orbit coupling", "program": "dft", "known_error": "We have no test on magnets, and in our tests on 54 other crystals with direct gaps over 1.2 eV, it missed the refractive index measured below the gap by 3% on average."}, "notes": ["Spin–orbit coupling, which is left out, splits a partly filled f shell, and may change the gap and this spectrum markedly.", "The onsets share the error of HSE06's gap. We have no test on such magnets, and in our tests on four magnetic dioxides of actinides HSE06 missed the measured gap by 0.3 eV on average.", "The remaining notes are on the crystal's structure and ground state.", "A partly filled 5f shell has several states in r²SCAN, and a calculation can end in one that is up to 0.1 eV per atom above the lowest, with another gap and another ranking of the magnetic orders.", "The ground state's moments on neptunium are the spins alone, without the orbital moments that spin–orbit coupling brings. The real moments on neptunium, and their order, may be quite different, or they may vanish.", "r²SCAN puts the filled 5f levels of neptunium too high and the empty ones too low, so the real gap may be much wider than r²SCAN's, as it was by 1.5 to 2 eV in our tests of three dioxides.", "With spin–orbit coupling a gap in r²SCAN+rVV10 is usually too narrow, so it needn't be nearer the real one than the gap without.", "r²SCAN+rVV10 can choose the wrong magnetic order, or give one to a crystal that really has none."], "caution": "Some of these results are doubtful; see the notes after them.", "structure": {"cell": {"a": 8.705, "b": 12.719, "c": 9.866, "beta": 108.35}, "sites": [["Rb", "4e", 0, 0.3557, 0.25], ["Na", "4e", 0, 0.6757, 0.25], ["Np", "4a", 0, 0, 0], ["Cl", "4e", 0, 0.0965, 0.25], ["Cl", "8f", 0.1199, 0.191, 0.6077], ["Cl", "8f", 0.1855, 0.4423, 0.9633]], "relaxed_in": "r²SCAN+rVV10", "starting_structure": "a calculated one from the Alexandria database"}, "values": {"refractive_index_at_long_wavelengths": 1.61, "electronic_permittivity": 2.59, "refractive_index_at_589_nm": 1.63, "refractive_index_at_589_nm_by_polarisation": {"at 29° from c": 1.62, "along b": 1.63, "at 11° from a": 1.64}, "birefringence_at_long_wavelengths": 0.021, "birefringence_at_589_nm": 0.023, "abbe_number": 40, "onset_of_direct_absorption_at_1_per_μm_eV": 3.93, "onset_above_band_gap_eV": 0.24, "onset_of_direct_absorption_at_10_per_μm_eV": 5.28, "direct_absorption_at_589_nm_per_μm": 0, "efficiency_of_an_ideal_solar_cell_0.5_μm_thick_by_direct_absorption_percent": 0.1}, "ground_state": {"method": "r²SCAN+rVV10", "program": "dft", "energy_above_hull_meV_per_atom": 100, "magnetic_order": "ferromagnetic", "kind_of_order_is_decided_in_this_method": false}, "notes_on_the_results": {"notes": ["Every transition is moved up by 1.90 eV, which makes the least direct gap 3.70 eV, as in HSE06. That is also its band gap, to within 0.02 eV.", "The transition across r²SCAN+rVV10's least direct gap, at Γ, is forbidden or nearly so: its Kane energy 2|p|²/m is under 0.01 eV. No transition at that point up to 3.0 eV higher has a mean Kane energy of 1 eV.", "Some polarisation reaches 1 per μm at 3.90 eV, but from 4.38 to 4.53 eV none does, and only at 4.72 eV do they all. The first polarisation lies at 35° from c and the last at 46° from a, 83° apart. In between, the strongest absorption falls back to 0.27 per μm, at 4.47 eV.", "Up to 11 eV, the mean ε₂, smoothed by 0.1 eV, has peaks of 1.0 at 5.4 eV, 0.42 at 7.0 eV and 2.9 at 9.1 eV.", "The shift exceeds the gap that it corrects, so the strength of the absorption near the edge is uncertain. Where that absorption is strong, the index is uncertain too, even at long wavelengths. In a magnet one shift for all transitions is crude, and those within an ion's own shell, which colour many such crystals, are missing. With Np, spin–orbit coupling could lower the edge by anything from almost nothing to about 1.2 eV, and no value from this spectrum is corrected for that. If p, d or f levels of Np form a band edge, spin–orbit coupling mixes them, which can brighten a weak or forbidden transition, though not one that parity forbids, and can shrink the spread between polarisations. r²SCAN+rVV10 misplaces the f levels of Np, so the transitions from or to them are unreliable.", "A weaker band lies below the main absorption, and the onset at 1 per μm may be either's.", "The remaining notes are on the crystal's structure and ground state.", "The magnetic order is undecided, since the lowest states are too close to rank with confidence."]}, "run_times": {"this_property": ["HSE06 single point with band energies (16 atoms, 18 k-points, bands at 4 k-points, spin-polarised): 11 min on 16 vCPUs (Intel Xeon).", "HSE06 single point with band energies (16 atoms, 18 k-points, bands at 4 k-points, spin-polarised): 5.2 min on 32 vCPUs (Intel Xeon).", "PBEsol+U single point, 2 runs (16 atoms, 9 k-points, spin-polarised): 23 s to 3.3 min each on 4 vCPUs (Intel Xeon).", "PBEsol+U search for the lowest filling of the orbitals (16 atoms, 9 k-points, spin-polarised, light settings): 3.5 min on 4 vCPUs (Intel Xeon).", "r²SCAN+rVV10 single point with independent-particle optics, 2 runs (16 atoms, 96 k-points, spin-polarised): 5.2 min (1 k-point for the optics, 56 empty bands) and 19 min (114 empty bands, k·p interpolation between the k-points) on 16 vCPUs (Intel Xeon).", "Together these used 13 vCPU-hours."]}}